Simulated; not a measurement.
{"formula": "C14H10BrF3O4", "space_group": "P-1", "property": "refractive index and optical absorption", "method": {"name": "r²SCAN+rVV10 by independent particles, moved to HSE06's gap, without excitons, local fields, phonons or spin–orbit coupling", "program": "dft", "known_error": "In our tests on three crystals of molecules or rare-gas atoms the refractive index was 6 to 9% too high, partly because their relaxed cells are denser than the measured ones."}, "notes": ["Local fields, which are strong in a molecule or a molecular ion, would lower the index most along its bonds, and can halve the birefringence, though they hardly changed a carbonate's.", "The onsets rest on HSE06's gap, which is too narrow in such crystals, and leave out excitons, which lower a real edge and so take back much of that error, or reverse it. In our two tests, that gap lay 0.3 and 0.4 eV above the measured edge of absorption.", "Coordinates of k are in the reciprocal axes of the conventional cell.", "The remaining notes are on the crystal's structure and ground state.", "In a crystal of molecules, the gap in r²SCAN+rVV10 was typically 35 to 45% narrower than by G₀W₀ in our tests."], "structure": {"cell": {"a": 6.015, "b": 10.761, "c": 10.837, "alpha": 101.81, "beta": 92.75, "gamma": 105.39}, "sites": [["C", "2i", 0.001, 0.1168, 0.271], ["C", "2i", 0.0303, 0.7419, 0.8854], ["C", "2i", 0.0424, 0.3003, 0.0076], ["C", "2i", 0.0564, 0.164, 0.1586], ["C", "2i", 0.0876, 0.0223, 0.3026], ["C", "2i", 0.1442, 0.8206, 0.6402], ["C", "2i", 0.204, 0.2485, 0.9435], ["C", "2i", 0.2143, 0.1119, 0.0879], ["C", "2i", 0.2109, 0.5897, 0.3161], ["C", "2i", 0.2432, 0.9674, 0.2262], ["C", "2i", 0.292, 0.1543, 0.9812], ["C", "2i", 0.3866, 0.2689, 0.5916], ["C", "2i", 0.4667, 0.6221, 0.3019], ["C", "2i", 0.4881, 0.3572, 0.8303], ["H", "2i", -0.026, 0.3713, 0.9726], ["H", "2i", 0.049, 0.9856, 0.387], ["H", "2i", 0.1561, 0.7014, 0.8357], ["H", "2i", 0.111, 0.511, 0.2382], ["H", "2i", 0.1552, 0.6784, 0.3156], ["H", "2i", 0.1786, 0.5605, 0.4055], ["H", "2i", 0.2025, 0.2527, 0.6009], ["H", "2i", 0.4162, 0.1144, 0.9291], ["H", "2i", 0.4224, 0.2949, 0.501], ["H", "2i", 0.4339, 0.178, 0.5943], ["O", "2i", 0.2643, 0.286, 0.832], ["O", "2i", 0.2984, 0.016, 0.1203], ["O", "2i", 0.3329, 0.8847, 0.248], ["O", "2i", 0.3726, 0.6019, 0.0776], ["Br", "2i", 0.4329, 0.5426, 0.6973], ["F", "2i", 0.0347, 0.6921, 0.5924], ["F", "2i", 0.1895, 0.8786, 0.5421], ["F", "2i", 0.3507, 0.8261, 0.6986]], "relaxed_in": "r²SCAN+rVV10", "starting_structure": "a measured one from the Crystallography Open Database"}, "values": {"refractive_index_at_long_wavelengths": 1.76, "electronic_permittivity": 3.09, "refractive_index_at_589_nm": 1.82, "refractive_index_at_589_nm_by_polarisation": {"at 55° from a": 1.56, "at 40° from a": 1.78, "at 32° from b": 2.08}, "birefringence_at_long_wavelengths": 0.421, "birefringence_at_589_nm": 0.522, "abbe_number": 14, "onset_of_direct_absorption_at_1_per_μm_eV": 3.68, "onset_above_band_gap_eV": 0.12, "onset_of_direct_absorption_at_10_per_μm_eV": 3.71, "direct_absorption_at_589_nm_per_μm": 0, "efficiency_of_an_ideal_solar_cell_0.5_μm_thick_by_direct_absorption_percent": 0.7}, "ground_state": {"method": "r²SCAN+rVV10", "program": "dft", "energy_above_hull_meV_per_atom": 256, "magnetic_order": "none"}, "notes_on_the_results": {"notes": ["Every transition is moved up by 0.73 eV, which makes the least direct gap 3.57 eV, as in HSE06. That is also its band gap, to within 0.02 eV.", "The transition across r²SCAN+rVV10's least direct gap, at the zone-boundary point k = (0.5, 0, −0.5), is forbidden or nearly so: its Kane energy 2|p|²/m is under 0.01 eV. The first transition at that point whose mean Kane energy is 1 eV or more lies 0.19 eV higher.", "Some polarisation reaches 1 per μm at 3.67 eV, and each has done so by 4.66 eV. But they don't all reach it at once until 4.84 eV.", "Up to 11 eV, the mean ε₂, smoothed by 0.1 eV, has 6 peaks, of which the lowest in energy and the most prominent are 4.8 at 3.8 eV, 4.0 at 5.9 eV, 2.2 at 7.1 eV and 1.6 at 8.7 eV.", "The remaining notes are on the crystal's structure and ground state.", "Its volume ends 8% smaller than in the measured structure from which it began. The calculation leaves out thermal and zero-point expansion."]}, "run_times": {"this_property": ["HSE06 single point with band energies (64 atoms, 16 k-points, bands at 4 k-points): 77 s on 32 vCPUs (Intel Xeon).", "r²SCAN+rVV10 single point with independent-particle optics (64 atoms, 36 k-points, 18-point k-mesh for the optics, 275 bands, k·p interpolation between the k-points): 2.7 min on 16 vCPUs (Intel Xeon).", "r²SCAN+rVV10 single point with independent-particle optics (64 atoms, 36 k-points, 1 k-point for the optics, 91 empty bands): 82 s on 16 vCPUs (Intel Xeon).", "Together these used 1.8 vCPU-hours."]}}